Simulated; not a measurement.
{"formula": "CsBiSnSe4", "space_group": "P2_1/m", "property": "Bader charges", "method": {"name": "r²SCAN+rVV10, with Bader's analysis of the density", "program": "our DFT code", "known_error": "In our tests on over 100 crystals, our DFT code's and VASP's mean charges of an element differed by 0.01 e in the median, and by about 0.3 e at most, in perchlorates, where our DFT code's match a calculation with all the electrons."}, "notes": ["Sites are numbered by element in the order of the structure's list, and are given only where an element's atoms differ by 0.05 e or more.", "A Bader charge is not an oxidation state: in a salt it's usually smaller, and in an alloy it also counts how the atoms share the space.", "Our own script averages the atoms' charges, and gives any maximum of the density on a bond between two like atoms of a non-metal or metalloid to those atoms.", "The values leave out spin–orbit coupling.", "The remaining notes are on the crystal's structure and ground state.", "Without spin–orbit coupling, the gap in r²SCAN+rVV10 of a compound of Pb, Bi or Po can be far wider than the real one, as it is in PbTe and Bi₂Te₃.", "With spin–orbit coupling a gap in r²SCAN+rVV10 is usually too narrow, so it needn't be nearer the real one than the gap without."], "structure": {"cell": {"a": 6.946, "b": 7.288, "c": 9.842, "beta": 109.69}, "sites": [["Cs", "2e", 0.2523, 0.25, 0.446], ["Bi", "2e", 0.2832, 0.25, 0.9698], ["Sn", "2e", 0.7248, 0.25, 0.8309], ["Se", "2e", 0.9299, 0.25, 0.6682], ["Se", "2e", 0.9627, 0.25, 0.0872], ["Se", "4f", 0.4741, 0.5154, 0.7949]], "relaxed_in": "r²SCAN+rVV10", "starting_structure": "a calculated one from the Alexandria database"}, "values": {"mean_charges_e": {"Cs": 0.82, "Bi": 1.19, "Sn": 1.26, "Se": -0.82}, "charges_of_unlike_sites_e": {"Se1": -0.89, "Se2": -0.81, "Se3": -0.79}, "mean_basin_volumes_Å3": {"Cs": 40.0, "Bi": 24.5, "Sn": 19.4, "Se": 37.4}}, "ground_state": {"method": "r²SCAN+rVV10", "program": "our DFT code", "energy_above_hull_meV_per_atom": 36, "magnetic_order": "none"}, "run_times": {"this_property": ["Our DFT code, r²SCAN+rVV10 single point with Bader charges (14 atoms, 90 k-points): 10 s on 16 vCPUs (AMD EPYC)."]}}